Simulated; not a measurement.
{"material": "amorphous Al₂Hf₂O₇ on Si", "family": "amorphous insulators on silicon, germanium and other cubic channels", "design": {"channel": "Si", "host": "Al", "guest": "Hf", "share": 0.5, "nitrogen": 0}, "what": "one cell of amorphous Al₂Hf₂O₇", "formula": "Al20Hf20O70", "method": "Quenched from the melt with the learned potential PET-MAD, which also gave the vibrations, and relaxed with its cell in r²SCAN (our DFT code). The gap with vibrations is from one snapshot, so its difference from the gap at rest is noisy. A gap is at Γ. It passes over one filled level for every 20 anions, and up to as many empty ones that are spread over fewer than ten atoms. The optical permittivity is from r²SCAN in VASP.", "check_against_measurements": {"summary": "This method failed its check, against internal photoemission from one group on 12 channels and photoemission from seven groups on silicon. Between channels, a change in the insulator's conduction edge over the channel's valence edge was 0.68 eV off (root mean square), where 0.5 was allowed and predicting no change gives 0.70. A change of insulator was 0.69 eV off for electrons, against 0.64, and 0.87 for holes, against 0.92. Without silica, both were about twice as far off as predicting no change. Against internal photoemission, the conduction edges of insulators other than silica lay 0.5 eV too low on silicon, on average, and 0.5 eV too high on germanium. Barriers for holes were 0.7 eV too high on average, and Al₂O₃'s and HfO₂'s on silicon 0.9 to 2.3 eV too high. Nine of the alloy channels weren't compared, SiGe among them. The channel's gap, which the barrier for electrons subtracts, is unchecked, as are the density, the permittivity and the bonds.", "properties": {}}, "caveats": ["By our own rule, a cell is partly crystallised if its cations' strongest Bragg peak is over half a perfect crystal's. Glassy ones have 0.15 to 0.4 of it, and some lie between.", "The hybrid's gaps of these glasses can miss those of real films by about 2 eV either way. Silica's is 9.9 eV against a measured 8.9 (Afanas'ev and Stesmans, 2000)."], "quench_ps": 13.8, "partly_crystallised": false, "density_g_cm3": 6.605, "optical_permittivity_zz": 3.562, "gap_ev": {"r2scan": 4.712, "hse06": 5.762, "dielectric_dependent_pbe0": 6.805, "dielectric_dependent_pbe0_with_vibrations": 6.727}, "cations": {"Al": {"anions_around": 4.6, "median_bond_angstrom": 1.808}, "Hf": {"anions_around": 6.6, "median_bond_angstrom": 2.128}}, "largest_force_left_ev_angstrom": 0.027, "structure_from_learned_potential": {"lattice_angstrom": [[10.969, 0.0, 0.0], [0.0, 10.969, 0.0], [0.0, 0.0, 10.969]], "sites_fractional": [["O", 0.7333, 0.0689, 0.5958], ["O", 0.1967, 0.3906, 0.5133], ["O", 0.6521, 0.5876, 0.9944], ["O", 0.3392, 0.4156, 0.8279], ["O", 0.7647, 0.4829, 0.4072], ["Al", 0.8196, 0.0378, 0.1985], ["O", 0.9248, 0.3694, 0.2627], ["O", 0.1515, 0.3417, 0.2653], ["O", 0.6757, 0.3422, 0.1348], ["Hf", 0.7596, 0.6913, 0.4604], ["O", 0.778, 0.2688, 0.4911], ["Al", 0.0032, 0.8765, 0.5022], ["O", 0.9471, 0.9695, 0.6215], ["O", 0.0989, 0.3746, 0.765], ["Al", 0.164, 0.6685, 0.1069], ["O", 0.5368, 0.0443, 0.3837], ["Al", 0.573, 0.4523, 0.0598], ["Hf", 0.0218, 0.2868, 0.1284], ["Al", 0.4526, 0.0719, 0.9956], ["Hf", 0.3657, 0.3648, 0.4787], ["Al", 0.0525, 0.5765, 0.55], ["O", 0.4783, 0.087, 0.1586], ["O", 0.2531, 0.5694, 0.0053], ["Al", 0.0926, 0.2955, 0.6023], ["O", 0.6015, 0.36, 0.9145], ["O", 0.0302, 0.2406, 0.4404], ["O", 0.8345, 0.9655, 0.8917], ["O", 0.9274, 0.3914, 0.9888], ["O", 0.8566, 0.4587, 0.7594], ["O", 0.9713, 0.2012, 0.6629], ["O", 0.0308, 0.0089, 0.414], ["Al", 0.6453, 0.6961, 0.8633], ["O", 0.1642, 0.0802, 0.7969], ["O", 0.3743, 0.4604, 0.3225], ["O", 0.5406, 0.5664, 0.1803], ["O", 0.3862, 0.1787, 0.8895], ["Hf", 0.8917, 0.1153, 0.5039], ["Hf", 0.98, 0.0526, 0.7855], ["Hf", 0.266, 0.4503, 0.165], ["O", 0.5039, 0.8007, 0.2331], ["Hf", 0.9407, 0.8252, 0.9468], ["O", 0.1289, 0.7817, 0.5043], ["O", 0.4316, 0.2592, 0.629], ["O", 0.4497, 0.4924, 0.5895], ["O", 0.6925, 0.9421, 0.1859], ["Hf", 0.7285, 0.2319, 0.9776], ["O", 0.3372, 0.2137, 0.3616], ["Al", 0.9505, 0.3458, 0.8255], ["Hf", 0.2809, 0.7536, 0.6216], ["O", 0.9792, 0.4277, 0.5455], ["O", 0.6821, 0.8347, 0.5221], ["O", 0.623, 0.8523, 0.7717], ["O", 0.8672, 0.2088, 0.8593], ["Hf", 0.7499, 0.3253, 0.3115], ["Al", 0.3257, 0.312, 0.9515], ["O", 0.6139, 0.0821, 0.9453], ["Hf", 0.6011, 0.1724, 0.549], ["Hf", 0.5126, 0.4099, 0.7539], ["Al", 0.5441, 0.6248, 0.6025], ["O", 0.2816, 0.9239, 0.6876], ["O", 0.0743, 0.5308, 0.1312], ["O", 0.0683, 0.1268, 0.1989], ["Hf", 0.109, 0.9492, 0.1533], ["Hf", 0.3242, 0.1066, 0.6957], ["O", 0.0183, 0.601, 0.8774], ["Hf", 0.211, 0.8991, 0.869], ["O", 0.0365, 0.8542, 0.7985], ["O", 0.8479, 0.1682, 0.102], ["O", 0.5669, 0.2789, 0.3794], ["Hf", 0.79, 0.4264, 0.5846], ["Al", 0.8961, 0.6163, 0.7589], ["O", 0.6364, 0.8161, 0.9851], ["O", 0.3551, 0.9511, 0.9662], ["Al", 0.1731, 0.6963, 0.362], ["O", 0.1343, 0.7995, 0.0218], ["O", 0.8071, 0.1271, 0.3301], ["O", 0.0586, 0.9973, 0.9768], ["Al", 0.6764, 0.9406, 0.8917], ["Al", 0.5741, 0.891, 0.625], ["Hf", 0.1997, 0.5445, 0.8279], ["Al", 0.0461, 0.3992, 0.3825], ["Al", 0.9581, 0.5477, 0.0238], ["Al", 0.475, 0.168, 0.3012], ["O", 0.2376, 0.9859, 0.2733], ["O", 0.7678, 0.6954, 0.267], ["O", 0.4152, 0.3793, 0.0725], ["O", 0.925, 0.6565, 0.6057], ["Al", 0.9155, 0.7641, 0.2403], ["O", 0.9003, 0.6895, 0.0799], ["O", 0.1873, 0.3177, 0.0339], ["Hf", 0.6459, 0.7159, 0.1362], ["O", 0.0783, 0.5661, 0.391], ["O", 0.1758, 0.5938, 0.6492], ["O", 0.3154, 0.6904, 0.4431], ["O", 0.573, 0.6395, 0.4374], ["Al", 0.5499, 0.9552, 0.2508], ["O", 0.5494, 0.5922, 0.7752], ["O", 0.907, 0.7959, 0.4028], ["O", 0.2681, 0.6393, 0.2254], ["O", 0.0848, 0.7678, 0.2404], ["Hf", 0.442, 0.6399, 0.3198], ["O", 0.7044, 0.5884, 0.6139], ["O", 0.9224, 0.9134, 0.1635], ["Hf", 0.1683, 0.1307, 0.3669], ["O", 0.4944, 0.0348, 0.6349], ["O", 0.8103, 0.7147, 0.8458], ["O", 0.4641, 0.7661, 0.6162], ["O", 0.2104, 0.1616, 0.5676], ["O", 0.2649, 0.7226, 0.8098], ["O", 0.6495, 0.325, 0.6636]]}, "structure_after_r2scan": {"lattice_angstrom": [[11.028, -0.265, -0.109], [-0.265, 10.789, -0.17], [-0.109, -0.17, 11.059]], "sites_fractional": [["O", 0.7181, 0.0608, 0.5912], ["O", 0.1981, 0.3841, 0.5017], ["O", 0.6493, 0.592, 0.9991], ["O", 0.3399, 0.416, 0.8299], ["O", 0.7689, 0.4838, 0.4025], ["Al", 0.8204, 0.0339, 0.1944], ["O", 0.9274, 0.3631, 0.2699], ["O", 0.151, 0.3403, 0.2645], ["O", 0.6736, 0.3508, 0.1389], ["Hf", 0.7515, 0.6871, 0.4508], ["O", 0.7764, 0.2655, 0.4916], ["Al", 0.0025, 0.87, 0.5077], ["O", 0.9395, 0.964, 0.623], ["O", 0.1042, 0.3724, 0.7597], ["Al", 0.1615, 0.6644, 0.1068], ["O", 0.5342, 0.054, 0.3805], ["Al", 0.5689, 0.4552, 0.0623], ["Hf", 0.0174, 0.2859, 0.1291], ["Al", 0.464, 0.0813, 0.9905], ["Hf", 0.3685, 0.3726, 0.4754], ["Al", 0.056, 0.5898, 0.5497], ["O", 0.4835, 0.0958, 0.1563], ["O", 0.253, 0.5686, 0.0076], ["Al", 0.0959, 0.2951, 0.5977], ["O", 0.6017, 0.3628, 0.915], ["O", 0.024, 0.2355, 0.4431], ["O", 0.8433, 0.9613, 0.9039], ["O", 0.8978, 0.3855, 0.004], ["O", 0.8607, 0.4471, 0.7575], ["O", 0.9672, 0.2038, 0.6638], ["O", 0.0267, 0.0022, 0.4197], ["Al", 0.6538, 0.6948, 0.8661], ["O", 0.1649, 0.0798, 0.7984], ["O", 0.371, 0.465, 0.3218], ["O", 0.5237, 0.576, 0.1734], ["O", 0.3914, 0.1813, 0.8822], ["Hf", 0.8835, 0.107, 0.5027], ["Hf", 0.9825, 0.043, 0.7906], ["Hf", 0.2663, 0.4485, 0.1623], ["O", 0.4947, 0.8098, 0.2327], ["Hf", 0.9437, 0.8206, 0.9542], ["O", 0.1231, 0.7712, 0.515], ["O", 0.4296, 0.2618, 0.6232], ["O", 0.4422, 0.4993, 0.5978], ["O", 0.6865, 0.9397, 0.1809], ["Hf", 0.7431, 0.2566, 0.9804], ["O", 0.3362, 0.2132, 0.3637], ["Al", 0.9524, 0.3219, 0.7882], ["Hf", 0.2919, 0.7529, 0.625], ["O", 0.9843, 0.4292, 0.5455], ["O", 0.6826, 0.8348, 0.51], ["O", 0.6456, 0.8619, 0.7641], ["O", 0.879, 0.1986, 0.8641], ["Hf", 0.7527, 0.3205, 0.3098], ["Al", 0.3196, 0.3083, 0.9476], ["O", 0.6226, 0.0909, 0.9445], ["Hf", 0.5945, 0.1768, 0.5453], ["Hf", 0.5122, 0.4089, 0.7551], ["Al", 0.5472, 0.63, 0.6057], ["O", 0.2794, 0.9235, 0.691], ["O", 0.0729, 0.5175, 0.1253], ["O", 0.0581, 0.1247, 0.2054], ["Hf", 0.1077, 0.95, 0.1578], ["Hf", 0.3242, 0.1081, 0.695], ["O", 0.0223, 0.5917, 0.8827], ["Hf", 0.2139, 0.8992, 0.8734], ["O", 0.0343, 0.8487, 0.8036], ["O", 0.8412, 0.1695, 0.1068], ["O", 0.5653, 0.2899, 0.3808], ["Hf", 0.7933, 0.4333, 0.5798], ["Al", 0.9054, 0.6094, 0.7651], ["O", 0.6358, 0.8197, 0.9773], ["O", 0.3615, 0.9563, 0.9657], ["Al", 0.1719, 0.6997, 0.3618], ["O", 0.1369, 0.7977, 0.0251], ["O", 0.8058, 0.1174, 0.3308], ["O", 0.0677, 0.9975, 0.9821], ["Al", 0.684, 0.9487, 0.8934], ["Al", 0.5968, 0.9088, 0.6218], ["Hf", 0.2031, 0.5435, 0.8289], ["Al", 0.0517, 0.3972, 0.3866], ["Al", 0.953, 0.5388, 0.0232], ["Al", 0.4706, 0.1758, 0.2994], ["O", 0.2348, 0.9909, 0.2793], ["O", 0.7578, 0.6985, 0.2578], ["O", 0.4122, 0.3747, 0.0713], ["O", 0.9258, 0.6484, 0.6144], ["Al", 0.9136, 0.7567, 0.2389], ["O", 0.907, 0.6816, 0.0829], ["O", 0.1828, 0.309, 0.0303], ["Hf", 0.6338, 0.7294, 0.1332], ["O", 0.0816, 0.5647, 0.3923], ["O", 0.1827, 0.5894, 0.6489], ["O", 0.3158, 0.7113, 0.4399], ["O", 0.5648, 0.631, 0.4372], ["Al", 0.5485, 0.9656, 0.2468], ["O", 0.5569, 0.5939, 0.7745], ["O", 0.9106, 0.7797, 0.4025], ["O", 0.2623, 0.6393, 0.2277], ["O", 0.0832, 0.7665, 0.2417], ["Hf", 0.4374, 0.6506, 0.3191], ["O", 0.7035, 0.5903, 0.6077], ["O", 0.9191, 0.9076, 0.1629], ["Hf", 0.1635, 0.1339, 0.3726], ["O", 0.4918, 0.0382, 0.6336], ["O", 0.8163, 0.7031, 0.8515], ["O", 0.4733, 0.7724, 0.6207], ["O", 0.2041, 0.159, 0.5709], ["O", 0.2696, 0.725, 0.8138], ["O", 0.6477, 0.3339, 0.6584]]}, "run_times": ["r²SCAN and HSE06 on the channel's crystal in our DFT code (8 atoms): 26 s on 16 vCPUs (Intel Xeon).", "melt, quench and vibrations of the glass with PET-MAD, 6 runs (110 atoms): 1,183 to 3,055 s each on 4 vCPUs (AMD EPYC, Intel Xeon).", "r²SCAN relaxation of the glass in our DFT code, 6 runs (110 atoms): 103 to 421 s each on 16 vCPUs (AMD EPYC, Intel Xeon).", "levels of the glass in our DFT code, once with HSE06 and twice with dielectric-dependent PBE0, 6 runs (110 atoms): 289 to 497 s each on 16 vCPUs (AMD EPYC).", "melt and quench of the insulator on the channel with PET-MAD, 10 runs (225 atoms): 495 to 1,260 s each on 16 vCPUs (AMD EPYC, Intel Xeon).", "r²SCAN relaxation of the stack in our DFT code, 10 runs (225 atoms): 121 to 373 s each on 16 vCPUs (AMD EPYC, Intel Xeon)."]}